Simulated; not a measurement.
{"formula": "BaNiF4", "space_group": "Cmc2_1", "property": "quasiparticle band gap", "method": {"name": "G₀W₀ from r²SCAN, without phonons or spin–orbit coupling, but for the values that name the coupling", "program": "VASP 6.6.1", "known_error": "In our tests on 16 magnetic insulators of 3d metals, G₀W₀ from r²SCAN missed the measured gap, mostly an optical one, by 0.35 eV on average and by 1.1 at worst, and was usually too narrow."}, "notes": ["The d orbitals of Ni are filled as in the ground state, but neither r²SCAN nor G₀W₀ has a U.", "Whether the gap is direct is judged in the zone of the magnetic cell, which is twice as large as the crystal's primitive cell and folds its bands.", "In our tests from r²SCAN on three crystals with straight Ni–O–Ni or Ni–F–Ni links, finding the basis's effect with parallel spins left the gap 0.2 to 0.35 eV too narrow.", "Excitations within a partly filled d shell can absorb light far below this gap.", "VASP gives the quasiparticle levels, in the ground state's magnetic order, and our own scripts extrapolate them in k-points and basis and interpolate them between k-points.", "The remaining notes are on the crystal's structure and ground state.", "r²SCAN+U can choose the wrong magnetic order, or give one to a crystal that really has none."], "caution": "Some of these results are doubtful; see the notes after them.", "values": {"band_gap_eV": 7.16, "gap_type": "direct, or nearly so", "least_direct_gap_eV": 7.16, "numerical_error_eV": 0.21, "band_gap_with_spin_orbit_eV": 7.11, "band_gap_in_r²SCAN_eV": 3.26, "quasiparticle_weight_at_valence_top": 0.73, "quasiparticle_weight_at_conduction_bottom": 0.71}, "structure": {"cell": {"a": 4.171, "b": 14.468, "c": 5.801}, "sites": [["Ba", "4a", 0, 0.1453, 0], ["Ni", "4a", 0, 0.4117, 0.0376], ["F", "4a", 0, 0.0803, 0.542], ["F", "4a", 0, 0.3014, 0.2375], ["F", "4a", 0, 0.3318, 0.7663], ["F", "4a", 0, 0.4739, 0.3517]], "relaxed_in": "r²SCAN+U (U = 2.4 eV on Ni)", "starting_structure": "a measured one from the Crystallography Open Database"}, "ground_state": {"method": "r²SCAN+U", "program": "our DFT code", "energy_above_hull_meV_per_atom": 2, "band_gap_eV": 5.0, "magnetic_order": "antiferromagnetic"}, "notes_on_the_results": {"notes": ["Other k-points, in another valley or along a flat band, lie so near an edge in energy that whether the gap is direct is too close to tell.", "By their charge within the atoms' spheres, the states at the top are 81% Ni d and 13% F p, and those at the bottom 84% Ni d. In these runs r²SCAN's own gap is 3.26 eV. The electrons' permittivity ε∞, in the RPA on r²SCAN's orbitals, is 2.4 on the finest mesh. The quasiparticles' weights Z are 0.73 at the top and 0.71 at the bottom.", "Convergence: meshes of 2 and 8 k-points, with the screening and the empty bands cut off at 100 eV, put the two edge states 7.51 eV apart. Extrapolating the mesh changes that by +0.02 eV, and extrapolating the basis by −0.37 eV. These steps are numerical, and only their sum is G₀W₀'s gap. The basis's effect was found on a coarse mesh, in the chemical cell with parallel spins, with cutoffs of up to 330 eV, and carried to these states by a fit on their orbitals. The gap's numerical error is about ±0.21 eV, mostly from the basis.", "With spin–orbit coupling and the spins along c, the gap is 7.11 eV. The shifts are those of like states in self-consistent r²SCAN+U, at the edges' k-points and others near them in energy. That run has a U of 4 eV, starts from the collinear filling of the d orbitals, and tries no other."]}, "run_times": {"this_property": ["VASP, G₀W₀@r²SCAN quasiparticle energies with ground states in r²SCAN+U and r²SCAN, 2 runs (100 eV screening cutoff, spin-polarised): 3.6 min (12 atoms, 4 k-points, 448 bands) and 8.5 min (24 atoms, 2 k-points, 912 bands) on 16 vCPUs (Intel Xeon).", "VASP, G₀W₀@r²SCAN quasiparticle energies with ground states in r²SCAN+U and r²SCAN, 3 runs (spin-polarised): from 31 min (12 atoms, 4 k-points, 1,728 bands, 260 eV screening cutoff) to 52 min (12 atoms, 4 k-points, 2,432 bands, 330 eV screening cutoff) on 32 vCPUs, summing to 2.0 h.", "VASP, r²SCAN+U band energies with and without spin–orbit coupling, including ground states in r²SCAN+U and r²SCAN (24 atoms, 2 k-points, spin-polarised): 28 min on 16 vCPUs (AMD EPYC).", "Together these used 73 vCPU-hours."]}}